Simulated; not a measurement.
{"property": "core-level binding energies and their shifts (XPS)", "surface": "bare CoSi₂(111), ending in a Si–Co–Si trilayer", "species": "GeCl4 (germanium tetrachloride), after a reaction on the surface. It is split into Cl3Ge (bonded to the surface's Co and Si) and Cl (bonded to the surface's Co and Si). Within the adsorbate 1 Ge–Cl bond opened.", "structure_from": "r²SCAN+rVV10 in our DFT code relaxed it, after a search with a learned potential. That search was for the whole adsorbate and met this product on the way, so other products may lie lower, and the barrier to it wasn't calculated. In that functional it lies at -2.44 eV from the clean slab and the free adsorbate.", "series": ["Core levels of the products of the adsorption of the compounds MCl4 on bare CoSi₂(111), ending in a Si–Co–Si trilayer, changing the central atom M", "Core levels of the products of the adsorption of GeCl4 on bare silicides and aluminides, changing the compound"], "slab": "The slab was cut from the bulk crystal, with 3 Si–Co–Si trilayers. The lowest is held at the bulk's places. Here its cell has 54 Si, 27 Co, Ge and 4 Cl in all, on 1.10 nm², which makes 0.91 of the added species per nm².", "definition": "A binding energy is the energy that takes one electron out of that atom's core shell, with the other electrons relaxed and the nuclei held, as in the main line of an X-ray photoelectron spectrum (XPS). It counts from the Fermi level. For a shift from a gas, the clean face's work function is added. A shift is this line less the other, so that a positive one is a higher binding energy. Its initial-state part is the change in the depth of the shell's Kohn–Sham level without a hole, and its final-state part is the rest, which is negative where the hole is better screened. Satellites, multiplets and vibrations are left out.", "method": "Plane-wave PAW DFT in VASP 6.6.1, in r²SCAN, RPBE and PBEsol, all on that one structure, with a cutoff of 450 eV, real-space projectors, Gaussian smearing of 0.15 eV, a shifted 3×3 mesh, and the Coulomb kernel cut off across the vacuum. The PAW files are Si_GW, Co, Ge_d and Cl_GW. Each energy is the difference of two self-consistent total energies, with and without the hole (ΔSCF). The hole is spherical and has no spin, and the rest of the core is frozen. The runs have no spin. The electron goes to the Fermi level. Our own classical correction, for a charge and its mirror image with the calculated dipole, takes out the repulsion of the hole's periodic images. Ge's 3d shell is in the valence, so a hole in its 3p shell stands in for one in 3d. Charges are Bader's, from critic2, and count the hole's own. They're only a rough guide to a shift, since a hole makes its atom's basin swell, and the border between two atoms of one element moves easily. So a species' gain of Bader electrons overstates what the hole draws from the slab, most of all where its atom is bonded to the surface. A bond here is a distance within about 0.4 Å of the sum of two covalent radii.", "scale": "The calculation gives only differences, so each functional is made to match one measured line of each element, which no shift depends on: Ge 3d5/2 at 36.85 eV in GeH4 gas (our estimate from the unresolved doublet's 36.9 eV in Perry and Jolly, 1973, on a later calibration); Cl 2p3/2 at 207.39 eV in HCl gas (as given by Beach, 1985); Co 2p3/2 at 778.06 eV from the Fermi level in CoTe₂ (as given by Shelke et al., 2025); Si 2p3/2 at 107.1 eV in SiH4 gas (our estimate from the 107.3 eV that Ozaki et al., 2016 give for Si 2p, which we take for the doublet's centre).", "known_errors": "Our lab check was on faces of metals, clean and with atoms or small molecules. r²SCAN missed 19 measured shifts of the substrate's own top atoms by 0.07 eV on average, or 20% of their mean size (RPBE by 0.06 eV and PBEsol by 0.06 eV), and by 0.1 at most, and had the right sign in 15 of the 15 of 0.2 eV or more. It missed 34 binding energies by 0.20 eV on average, or 0.05% (RPBE by 0.26 eV and PBEsol by 0.27 eV), and by 0.7 at most. In a change of those from one species or surface to another it missed by 0.29 eV, or 23% of the changes' mean size. That met our own marks. It had no case like this one, with such a species on this sort of substrate, so these values' errors may be larger. The scale of Co is set in a metallic crystal, and carries over to other materials less well. On such scales r²SCAN's binding energies of gases were off from measurements by -0.1 to +0.1 eV for Sn, -1.2 to -0.3 eV for Ti, -1.1 to -0.3 eV for Cr, +0.3 to +0.4 eV for Fe and +0.2 to +0.9 eV for Co (at most 0.3%), and no other element was tested. A distance between such a line and another element's has that error too, and shifts between like compounds should be surer. On the molecules by which we chose the PAW files, r²SCAN's shifts differed on average from those of all-electron PySCF, whose whole core relaxes, by 0.04 eV for Ge (1%; 5 molecules; 0.10 eV in the final-state part alone), 0.09 eV for Cl (3%; 7 molecules; 0.03 eV in the final-state part alone), 0.04 eV for Co (5%; 2 molecules; 0.17 eV in the final-state part alone) and 0.18 eV for Si (7%; 6 molecules; 0.11 eV in the final-state part alone). In tests on Al, Cu or Ru, a line moved by 0.02 eV on average and 0.07 at most with the holes twice as far apart, at the same coverage (6 holes, in PBEsol); by 0.01 eV on average and 0.02 at most with a finer k-mesh (6 holes, in PBEsol); by 0.04 eV on average and 0.14 at most with a cutoff of 600 eV and exact projectors (6 holes, in r²SCAN). At the top of a tall species the holes' distance moved one by 0.11 eV. No thicker slab of a metal was tested. No shift of a surface species from a free molecule was checked against measurements, and such a one also has the error of the face's vacuum level. The lines are for this coverage, and include the field of the species in the other cells. In three PBEsol tests outside metals, a quarter of the coverage moved a line by 0.14 to 0.37 eV, or 14 to 27% of the species' change to the vacuum level. A line also depends on its structure: bonds 0.02 Å shorter moved one molecule's Hf 4f by 0.22 eV.", "substrate": {"about": "Its own lines are of a hole in a supercell of 81 atoms of the bulk crystal, at the slab's calculated lattice. The scales' crystals have lattices of their own, so even a pure metal's line can differ a little from the one that sets its scale.", "binding_energy_eV": {"Co 2p3/2": {"r²SCAN": 778.54, "RPBE": 778.61, "PBEsol": 778.59}, "Si 2p3/2": {"r²SCAN": 99.39, "RPBE": 99.5, "PBEsol": 99.58}}, "clean_face's_work_function_eV": {"r²SCAN": 5.29, "RPBE": 5.06, "PBEsol": 5.2}, "work_function_with_the_species_in_r²SCAN_eV": 5.38}, "lines": [{"line": "Ge 3d5/2", "atom": "Ge1", "which_is": "Ge in Cl3Ge, bonded to 3 Cl, and to Co of the surface", "atoms_like_it_with_itself": 1, "bond_lengths_ang": {"Cl": [2.16, 2.16, 2.61], "surface Co": [2.24]}, "height_over_the_clean_face's_outermost_heavy_atom_ang": 1.9, "binding_energy_eV": {"r²SCAN": 30.56, "RPBE": 30.57, "PBEsol": 30.53}, "shifts": [{"from": "free GeCl4's Ge bonded to 4 Cl", "eV": {"r²SCAN": -3.56, "RPBE": -3.59, "PBEsol": -3.53}, "initial-state_part_in_r²SCAN_eV": -0.76, "final-state_part_in_r²SCAN_eV": -2.8}], "in_r²SCAN": {"bader_charge_without_and_with_the_hole_e": [1.17, 1.03], "species'_gain_of_bader_electrons_with_the_hole": 0.96, "correction_for_the_hole's_images_already_included_eV": -0.01}}, {"line": "Cl 2p3/2", "atom": "Cl2", "which_is": "Cl, bonded to Si and Co of the surface", "atoms_like_it_with_itself": 1, "bond_lengths_ang": {"surface Si": [2.15], "surface Co": [2.4]}, "height_over_the_clean_face's_outermost_heavy_atom_ang": 1.6, "binding_energy_eV": {"r²SCAN": 198.81, "RPBE": 198.84, "PBEsol": 198.9}, "shifts": [{"from": "free GeCl4's Cl bonded to Ge", "eV": {"r²SCAN": -2.42, "RPBE": -2.51, "PBEsol": -2.41}, "initial-state_part_in_r²SCAN_eV": 0.44, "final-state_part_in_r²SCAN_eV": -2.86}], "in_r²SCAN": {"bader_charge_without_and_with_the_hole_e": [-0.66, -0.08], "species'_gain_of_bader_electrons_with_the_hole": 0.49, "correction_for_the_hole's_images_already_included_eV": -0.01}}, {"line": "Cl 2p3/2", "atom": "Cl3", "which_is": "Cl in Cl3Ge, bonded to Ge, and to Si of the surface", "atoms_like_it_with_itself": 1, "bond_lengths_ang": {"Ge": [2.61], "surface Si": [2.22]}, "height_over_the_clean_face's_outermost_heavy_atom_ang": 2.1, "binding_energy_eV": {"r²SCAN": 198.5, "RPBE": 198.53, "PBEsol": 198.57}, "shifts": [{"from": "free GeCl4's Cl bonded to Ge", "eV": {"r²SCAN": -2.73, "RPBE": -2.82, "PBEsol": -2.73}, "initial-state_part_in_r²SCAN_eV": 0.11, "final-state_part_in_r²SCAN_eV": -2.84}], "in_r²SCAN": {"bader_charge_without_and_with_the_hole_e": [-0.68, -0.07], "species'_gain_of_bader_electrons_with_the_hole": 0.55, "correction_for_the_hole's_images_already_included_eV": -0.02}}, {"line": "Cl 2p3/2", "atom": "Cl4", "which_is": "Cl in Cl3Ge, bonded to Ge", "atoms_like_it_with_itself": 2, "bond_lengths_ang": {"Ge": [2.16]}, "height_over_the_clean_face's_outermost_heavy_atom_ang": 3.1, "binding_energy_eV": {"r²SCAN": 198.48, "RPBE": 198.51, "PBEsol": 198.54}, "shifts": [{"from": "free GeCl4's Cl bonded to Ge", "eV": {"r²SCAN": -2.75, "RPBE": -2.84, "PBEsol": -2.77}, "initial-state_part_in_r²SCAN_eV": -0.41, "final-state_part_in_r²SCAN_eV": -2.34}], "in_r²SCAN": {"bader_charge_without_and_with_the_hole_e": [-0.51, 0.06], "species'_gain_of_bader_electrons_with_the_hole": 0.61, "range_of_the_like_atoms'_initial-state_shifts_from_this_one_eV": [0.0, 0.13], "correction_for_the_hole's_images_already_included_eV": -0.06}}, {"line": "Co 2p3/2", "atom": "Co5", "which_is": "surface Co bonded to 7 Si, and to Cl of the species", "atoms_like_it_with_itself": 1, "bond_lengths_ang": {"Si": "2.25 to 2.39", "species Cl": [2.4]}, "height_over_the_clean_face's_outermost_heavy_atom_ang": -0.5, "binding_energy_eV": {"r²SCAN": 778.31, "RPBE": 778.36, "PBEsol": 778.37}, "shifts": [{"from": "the substrate's own line", "eV": {"r²SCAN": -0.23, "RPBE": -0.24, "PBEsol": -0.22}, "initial-state_part_in_r²SCAN_eV": -0.04, "final-state_part_in_r²SCAN_eV": -0.19}], "in_r²SCAN": {"bader_charge_without_and_with_the_hole_e": [-0.78, -0.53], "correction_for_the_hole's_images_already_included_eV": 0.0}}, {"line": "Si 2p3/2", "atom": "Si6", "which_is": "surface Si bonded to 3 Co and 3 Si, and to Cl of the species", "atoms_like_it_with_itself": 1, "bond_lengths_ang": {"Co": [2.21, 2.24, 2.33], "Si": [2.54, 2.55, 2.57], "species Cl": [2.15]}, "height_over_the_clean_face's_outermost_heavy_atom_ang": -0.1, "binding_energy_eV": {"r²SCAN": 99.57, "RPBE": 99.64, "PBEsol": 99.74}, "shifts": [{"from": "the substrate's own line", "eV": {"r²SCAN": 0.18, "RPBE": 0.15, "PBEsol": 0.16}, "initial-state_part_in_r²SCAN_eV": 0.27, "final-state_part_in_r²SCAN_eV": -0.09}], "in_r²SCAN": {"bader_charge_without_and_with_the_hole_e": [0.93, -0.01], "correction_for_the_hole's_images_already_included_eV": 0.0}}, {"line": "Co 2p3/2", "atom": "Co7", "which_is": "surface Co bonded to 7 Si, and to Ge of the species", "atoms_like_it_with_itself": 1, "bond_lengths_ang": {"Si": "2.26 to 2.50", "species Ge": [2.24]}, "height_over_the_clean_face's_outermost_heavy_atom_ang": -0.4, "binding_energy_eV": {"r²SCAN": 778.71, "RPBE": 778.73, "PBEsol": 778.73}, "shifts": [{"from": "the substrate's own line", "eV": {"r²SCAN": 0.17, "RPBE": 0.13, "PBEsol": 0.14}, "initial-state_part_in_r²SCAN_eV": 0.29, "final-state_part_in_r²SCAN_eV": -0.12}], "in_r²SCAN": {"bader_charge_without_and_with_the_hole_e": [-0.94, -0.67], "correction_for_the_hole's_images_already_included_eV": 0.0}}, {"line": "Si 2p3/2", "atom": "Si8", "which_is": "surface Si bonded to 3 Co and 2 Si, and to Cl of the species", "atoms_like_it_with_itself": 1, "bond_lengths_ang": {"Co": [2.25, 2.29, 2.3], "Si": [2.53, 2.58], "species Cl": [2.22]}, "height_over_the_clean_face's_outermost_heavy_atom_ang": 0.0, "binding_energy_eV": {"r²SCAN": 99.75, "RPBE": 99.81, "PBEsol": 99.9}, "shifts": [{"from": "the substrate's own line", "eV": {"r²SCAN": 0.36, "RPBE": 0.32, "PBEsol": 0.32}, "initial-state_part_in_r²SCAN_eV": 0.41, "final-state_part_in_r²SCAN_eV": -0.05}], "in_r²SCAN": {"bader_charge_without_and_with_the_hole_e": [0.9, -0.04], "correction_for_the_hole's_images_already_included_eV": 0.0}}], "agreement_of_the_functionals": {"shifts_whose_sign_they_agree_on": 8, "shifts_whose_sign_they_disagree_on": 0, "their_mean_span": "0.06 eV, or 4% of the shifts' mean size"}, "clean_face's_top_atoms'_binding_energies_in_r²SCAN_eV": ["Si bonded to 3 Co and 3 Si, 0.0 Å deep: 98.54", "Co bonded to 7 Si, 0.7 Å deep: 778.24", "Si bonded to 4 Co and 3 Si, 1.4 Å deep: 99.23", "Si bonded to 4 Co, 2.9 Å deep: 99.33"], "structure": {"about": "In Å, with z along the outward normal. The atoms with lines are numbered, and the rest of the species and the slab's nearest atoms follow.", "cell_ang": [[11.259, 0.0, 0.0], [-5.629, 9.75, 0.0], [0.0, 0.0, 21.0]], "atoms": ["Ge1 0.00 0.00 0.00", "Cl2 -1.16 -3.93 -0.21", "Cl3 1.86 -1.81 0.27", "Cl4 1.16 1.37 1.21", "Co5 -2.13 -3.38 -2.34", "Si6 -0.15 -4.56 -2.00", "Co7 -0.21 -0.15 -2.23", "Si8 1.74 -1.33 -1.89", "Cl -1.41 -0.74 1.46", "Co -0.22 -6.68 -2.62", "Co 1.64 -3.44 -2.75", "Co 3.52 -0.16 -2.61", "Si -2.19 -1.18 -1.88", "Si -0.23 2.13 -1.86", "Si -4.09 -4.52 -1.84", "Si -3.98 -2.34 -3.29", "Si -0.26 -2.29 -3.21", "Si 1.62 0.95 -3.26", "Si -2.11 -5.55 -3.29", "Si -2.10 -3.41 -4.73", "Si -2.08 0.92 -3.29", "Si -0.21 -0.16 -4.72", "Si 3.55 -2.33 -3.34", "Si 1.70 -5.65 -3.35", "Si -0.22 -6.67 -4.90"]}, "run_times": ["the ground state of a slab in VASP, in PBEsol and then RPBE and then r²SCAN (86 atoms): 1,510 s on 16 vCPUs (Intel Xeon).", "a core hole of a slab in VASP, in PBEsol and then RPBE and then r²SCAN, 8 runs (86 atoms): 1,092 to 2,170 s each on 16 vCPUs (AMD EPYC, Intel Xeon)."]}